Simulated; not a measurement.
{"formula": "CuNbN2", "space_group": "R-3m", "property": "dielectric response", "method": {"name": "r²SCAN perturbation theory, at 0 K", "program": "dft", "known_error": "In our tests against measurements, in r²SCAN, electronic permittivities over 5, in transition metals' compounds, were typically 16% too high (12 crystals), and static ones over 40 were from 6 to 130% too high, the largest worst (8, mostly measured at room temperature)."}, "notes": ["In our tests on crystals that have gaps under 1.5 eV and no Pb or Bi, the electronic permittivity was up to 40% off.", "Our six compounds of Cu had electronic permittivities 15 to 38% too high.", "The indices and the reflectance, at normal incidence, hold well below the gap and above the vibrations, and the polarisability is by Clausius and Mossotti's relation. A single permittivity is a mean over directions, and the single index and the reflectance follow from the mean electronic permittivity. The principal indices are listed lowest first, and the birefringence is their spread.", "Tensors have x along a and y in the plane of a and b, and a Born tensor is that of the atom at its site's listed position, with a row for each direction of the field.", "The listed frequencies are harmonic, at Γ and transverse, with each degenerate set given once. Stability away from Γ wasn't calculated."], "caution": "Some of these results are doubtful; see the notes after them.", "structure": {"cell": {"a": 3.145, "c": 17.35}, "sites": [["Cu", "3a", 0, 0, 0], ["Nb", "3b", 0, 0, 0.5], ["N", "6c", 0, 0, 0.1058]], "relaxed_in": "r²SCAN", "starting_structure": "a calculated one from the Materials Cloud three-dimensional crystals database, as copied in the data set Massive Atomic Diversity"}, "values": {"static_permittivity": 367, "electronic_permittivity": 16.5, "ionic_permittivity": 350, "refractive_index": 4.07, "principal_refractive_indices": [3.718, 4.228, 4.228], "birefringence": 0.511, "reflectance_below_the_gap": 0.366, "electronic_polarisability_Å3_per_formula_unit": 9.91, "static_permittivity_tensor": [[540, 0, 0], [0, 540, 0], [0, 0, 20.0]], "electronic_permittivity_tensor": [[17.9, 0, 0], [0, 17.9, 0], [0, 0, 13.8]], "born_charges_e": [{"site": "Cu", "mean": 0.26, "tensor": [[0.48, 0, 0], [0, 0.48, 0], [0, 0, -0.16]]}, {"site": "Nb", "mean": 7.92, "tensor": [[9.46, 0, 0], [0, 9.46, 0], [0, 0, 4.85]]}, {"site": "N", "mean": -4.09, "tensor": [[-4.97, 0, 0], [0, -4.97, 0], [0, 0, -2.34]]}], "infrared_active_frequencies_cm-1": [51, 169, 262, 643], "permittivity_that_each_adds": [268, 79.9, 1.46, 0.59], "other_optical_frequencies_cm-1": [490, 777], "highest_polar_longitudinal_frequency_cm-1": 685}, "ground_state": {"method": "r²SCAN", "program": "dft", "energy_above_hull_meV_per_atom": 137, "magnetic_order": "none"}, "notes_on_the_results": {"notes": ["The least direct gap is only 0.78 eV in r²SCAN, whose gaps are usually too narrow, so the electronic permittivity and the figures that grow with it may be too large. In our tests r²SCAN's ε∞ was 7% above measurement in GaAs, but 29% in Cu₂O, whose band edge has d states.", "Of the 350 that the ions add to the mean permittivity, 268 comes from the vibration at 51 cm⁻¹ (kinetic energy 48% Cu and 47% Nb) and 79.9 from that at 169 cm⁻¹ (81% N and 17% Cu). The polar vibrations' mean frequency, weighted by what each adds and taken over inverse squares, is 57 cm⁻¹.", "The lowest optical vibration's kinetic energy is 48% Cu and 47% Nb, and the highest one's 100% N.", "The structure's symmetry forbids piezoelectricity.", "The remaining notes are on the crystal's structure and ground state.", "In r²SCAN, a gap as narrow as this crystal's is often half the real one, or less."]}, "run_times": {"this_property": ["r²SCAN DFPT Γ-point phonons, permittivity and Born charges with their ground state (4 atoms, 864 k-points, 4,000-point k-mesh for the density and further k-points of its own for the field's response): 25 s on 16 vCPUs (AMD EPYC).", "r²SCAN DFPT Γ-point phonons with their ground state (4 atoms, 3,200 k-points): 24 s on 16 vCPUs (AMD EPYC).", "Together these used 13 vCPU-minutes."]}}